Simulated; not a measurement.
{"formula": "AgAu4In", "space_group": "Cmmm", "property": "orbital make-up of the electronic states", "method": {"name": "r²SCAN, with Löwdin's projections of the states", "program": "our DFT code", "known_error": "In our tests on 61 crystals, our DFT code and VASP agreed within 0.05 eV on a centre and 1 point on a share nine times in ten, but another choice of orbitals often changes a share by 10 to 60% of itself, and typically moves a centre by 0.1 eV, or by 0.3 for an early metal's d and 0.7 for a metal's p."}, "notes": ["Our DFT code projects the states on free atoms' orbitals, made orthogonal by Löwdin's method, and our own script averages over energy, so counts and shares are approximate.", "A shell's centre is the mean energy of the middle 80% of its filled states, over all its element's atoms, and its marks are the means around their 10% and 90% points. Its count includes its share of the bonds, so a formally empty shell has one too.", "Energies are from the Fermi level, and states are counted down to −12 eV, or −17 for In 5s and In 5p. A shell may have gaps between its marks, so its centre is a mean and needn't be a level. Weight in a distant band can pull a mark far out, and the centre too.", "Densities of states are of both spins, and are converged to about 5%, except beside narrow peaks and in dips. Those at the Fermi level are averaged over about 0.1 eV, so beside a steep edge they take in its tail.", "These states are calculated without spin–orbit coupling, which would split Au 5d and In 5p."], "caution": "Some of these results are doubtful; see the notes after them.", "values": {"filled_shells": {"Ag 4d": {"electrons_per_atom": 9.9, "centre_eV": -4.66, "lower_mark_eV": -6.2, "upper_mark_eV": -3.1}, "Au 5d": {"electrons_per_atom": 9.7, "centre_eV": -4.53, "lower_mark_eV": -6.2, "upper_mark_eV": -2.9}, "In 5s": {"electrons_per_atom": 1.3, "centre_eV": -6.31, "lower_mark_eV": -9.0, "upper_mark_eV": -1.0}, "In 5p": {"electrons_per_atom": 2.5, "centre_eV": -4.04, "lower_mark_eV": -7.2, "upper_mark_eV": -0.6}}, "states_at_the_fermi_level_per_eV_per_atom": 0.29, "mean_states_per_eV_per_atom_in_ranges_from_the_fermi_level": {"−1.5 to 0 eV": 0.29, "−0.3 to 0 eV": 0.3, "0 to 0.3 eV": 0.28, "0 to 1.5 eV": 0.27}, "shares_at_the_fermi_level_percent": {"In 5p": 23, "Au 5d": 18, "In 5s": 9, "Ag 4d": 4, "the rest": 47}, "states_at_the_fermi_level_per_eV_per_atom_of_its_element": {"Ag 4d": 0.061, "Au 5d": 0.077, "In 5s": 0.15, "In 5p": 0.4}}, "structure": {"cell": {"a": 4.972, "b": 8.906, "c": 4.941}, "sites": [["Ag", "2a", 0, 0, 0], ["Au", "4i", 0, 0.334, 0], ["Au", "4j", 0, 0.1654, 0.5], ["In", "2c", 0.5, 0, 0.5]], "relaxed_in": "r²SCAN", "starting_structure": "a calculated one from the Alexandria database"}, "ground_state": {"method": "r²SCAN", "program": "our DFT code", "energy_above_hull_meV_per_atom": 29, "magnetic_order": "none"}, "notes_on_the_results": {"notes": ["Within 1.5 eV of the Fermi level the density of states, per eV and atom and averaged over about 0.1 eV, is highest (0.30) at the lower end of that range. Within 1.5 eV of the Fermi level it is lowest (0.26) at the upper end of that range.", "The rest of the states lies in shells that aren't named, such as most elements' outer s, or in no orbital, as between the atoms. At the Fermi level it is so large that the named shells are a poor description. Most metals' empty p shells aren't projected on, so their neighbours' counts and shares take in part of that weight.", "The remaining notes are on the crystal's structure and ground state.", "Another structure of this formula, one from Alexandria in space group C2/m, lies 14 meV per atom below the crystal."]}, "run_times": {"this_property": ["Our DFT code, r²SCAN single point with density of states (6 atoms, 448 k-points, 2,925-point k-mesh for the density of states): 15 s on 16 vCPUs (AMD EPYC)."]}}